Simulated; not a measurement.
{"formula": "Li5Pt2H9", "space_group": "I4/mcm", "property": "Bader charges", "method": {"name": "r²SCAN, with Bader's analysis of the density", "program": "our DFT code", "known_error": "In our tests on over 100 crystals, our DFT code's and VASP's mean charges of an element differed by 0.01 e in the median, and by about 0.3 e at most, in perchlorates, where our DFT code's match a calculation with all the electrons."}, "notes": ["A Bader charge is not an oxidation state: in a salt it's usually smaller, and in an alloy it also counts how the atoms share the space.", "Our own script averages the atoms' charges, and gives any maximum of the density on a bond between two like atoms of a non-metal or metalloid to those atoms.", "The values leave out spin–orbit coupling."], "caution": "The crystal's structure or ground state is in some doubt; see the notes after the results.", "structure": {"cell": {"a": 8.314, "c": 8.465}, "sites": [["Li", "4c", 0, 0, 0], ["Li", "16l", 0.149, 0.649, 0.1581], ["Pt", "8h", 0.3421, 0.8421, 0], ["H", "4d", 0, 0.5, 0], ["H", "32m", 0.0743, 0.2283, 0.1353]], "relaxed_in": "r²SCAN", "starting_structure": "a calculated one from the Materials Project"}, "values": {"mean_charges_e": {"Li": 0.89, "Pt": -0.6, "H": -0.36}, "mean_basin_volumes_Å3": {"Li": 3.7, "Pt": 25.9, "H": 8.4}}, "ground_state": {"method": "r²SCAN", "program": "our DFT code", "energy_above_hull_meV_per_atom": 4, "magnetic_order": "none"}, "notes_on_the_results": {"notes": ["The remaining notes are on the crystal's structure and ground state.", "In r²SCAN, a gap as narrow as this crystal's is often half the real one, or less."]}, "run_times": {"this_property": ["Our DFT code, r²SCAN single point with Bader charges (32 atoms, 5×5×5 k-mesh): 16 s on 4 vCPUs (AMD EPYC)."]}}